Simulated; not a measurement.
{"formula": "Cu2NpBr6", "space_group": "P2_1/c", "property": "orbital make-up of the electronic states", "method": {"name": "r²SCAN+U+rVV10 (U = 3 eV on Cu), with Löwdin's projections of the states", "program": "our DFT code", "known_error": "In our tests on eleven compounds of Cr to Ni, VASP's U, which acts on other orbitals than our DFT code's, gave the d states 1 to 9 points more of the valence edge, in one made the lowest empty state another band's, and moved the d states' centre up by up to 0.4 eV and the anion's p down by up to 0.6 in the five where those were compared, while another choice of orbitals often changes a share by 10 to 60% of itself."}, "notes": ["Our DFT code projects the states on free atoms' orbitals, made orthogonal by Löwdin's method, and our own script averages over energy, so counts and shares are approximate.", "A shell's centre is the mean energy of the middle 80% of its filled states, over all its element's atoms, and its marks are the means around their 10% and 90% points. Its count includes its share of the bonds, so a formally empty shell has one too.", "Energies are from the valence-band top, and states are counted down to −12 eV, or −17 for Np 6d and Br 4p. A shell may have gaps between its marks, so its centre is a mean and needn't be a level. Weight in a distant band can pull a mark far out, and the centre too.", "The U lowers the filled states of the shell that it acts on and raises the empty ones, so these figures depend on its size.", "In reality the 5f states of Np are much changed by spin–orbit coupling and by correlation, which are left out, so their figures are only a rough guide.", "The shares of the highest filled and the lowest empty state are means over any states that are degenerate with them. Those within 0.3 eV can differ, since a flatter band nearby can outweigh that state.", "The rest of the states lies in shells that aren't named, such as most elements' outer s, or in no orbital, as between the atoms. Most metals' empty p shells aren't projected on, so their neighbours' counts and shares take in part of that weight.", "The d shell of Np is wide enough to take in part of the neighbours' states, so its weight in the filled states can be too high.", "These states are calculated without spin–orbit coupling, which would split Br 4p.", "The remaining notes are on the crystal's structure and ground state.", "A partly filled 5f shell has several states in r²SCAN, and a calculation can end in one that is up to 0.1 eV per atom above the lowest, with another gap and another ranking of the magnetic orders.", "The ground state's moments on neptunium are the spins alone, without the orbital moments that spin–orbit coupling brings. The real moments on neptunium, and their order, may be quite different, or they may vanish.", "r²SCAN puts the filled 5f levels of neptunium too high and the empty ones too low, so the real gap may be much wider than r²SCAN's, as it was by 1.5 to 2 eV in our tests of three dioxides.", "r²SCAN+U+rVV10 can choose the wrong magnetic order, or give one to a crystal that really has none."], "caution": "The crystal's structure or ground state is in some doubt; see the notes after the results.", "structure": {"cell": {"a": 6.55, "b": 6.719, "c": 13.373, "beta": 117.86}, "sites": [["Cu", "4e", 0.551, 0.0996, 0.1058], ["Np", "2a", 0, 0, 0], ["Br", "4e", 0.0582, 0.682, 0.3278], ["Br", "4e", 0.2529, 0.1738, 0.4947], ["Br", "4e", 0.4045, 0.6782, 0.6621]], "relaxed_in": "r²SCAN+U+rVV10 (U = 3 eV on Cu)", "starting_structure": "a calculated one from the Alexandria database"}, "values": {"filled_shells": {"Cu 3d": {"electrons_per_atom": 9.8, "centre_eV": -1.72, "lower_mark_eV": -3.3, "upper_mark_eV": -0.5}, "Np 6d": {"electrons_per_atom": 2.2, "centre_eV": null, "lower_mark_eV": null, "upper_mark_eV": -1.2}, "Np 5f": {"electrons_per_atom": 3.9, "centre_eV": -0.78, "lower_mark_eV": -2.1, "upper_mark_eV": -0.2}, "Br 4p": {"electrons_per_atom": 5.3, "centre_eV": -2.35, "lower_mark_eV": -3.8, "upper_mark_eV": -0.6}}, "shares_within_0.3_eV_of_the_valence_band_top_percent": {"Br 4p": 42, "Np 5f": 29, "Cu 3d": 28, "Np 6d": 1, "the rest": 1}, "shares_within_0.3_eV_of_the_conduction_band_bottom_percent": {"Np 5f": 84, "Br 4p": 13, "Cu 3d": 1, "the rest": 1}, "shares_of_the_highest_filled_state_percent": {"Br 4p": 51, "Cu 3d": 29, "Np 5f": 18, "Np 6d": 1, "the rest": 1}, "shares_of_the_lowest_empty_state_percent": {"Np 5f": 82, "Br 4p": 15, "Cu 3d": 1, "the rest": 2}}, "ground_state": {"method": "r²SCAN+U+rVV10", "program": "our DFT code", "energy_above_hull_meV_per_atom": 0, "magnetic_order": "antiferromagnetic"}, "notes_on_the_results": {"notes": ["Part of Np 6d lies far down, among the s bands, which pull its lower mark down to −14.6 eV, and can pull its centre too, which comes out at −4.45 eV, so neither is given as a value.", "The remaining notes are on the crystal's structure and ground state.", "The crystal's relaxation moved far from the starting structure."]}, "run_times": {"this_property": ["Our DFT code, r²SCAN+U+rVV10 single point with density of states (36 atoms, 36 k-points, 225-point k-mesh for the density of states, spin-polarised): 13 min on 16 vCPUs (AMD EPYC)."]}}